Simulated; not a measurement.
{"material": "amorphous SiO₂/largely crystalline HfO₂ with an oxide layer of 50% Be and 50% Y", "family": "dipole layers between amorphous silica and largely crystalline hafnia", "design": {"dopant": "Be", "codopant": "Y", "share": 50}, "added_cations_1e14_per_cm2": {"Be": 3.63, "Y": 3.63}, "method": "Learned potentials made this structure. NEP89 quenched the two films, and PET-MAD relaxed them, and then, with every mass set to 25 u, melted the middle of the stack at 5000 K, held it at 3200 K for 4.5 ps, cooled it to 1400 K in 9 ps and then to 100 K, and relaxed it. r²SCAN at 500 eV (PAW, Γ point, dipole correction) then relaxed it for up to 12 steps, towards 0.12 eV/Å. Atoms tagged 0 stayed where the potentials put them, and those tagged 2 moved as one body. The undoped stacks' and crystalline oxides' values were calculated beforehand in the DFT code, with the same PAW files. A threshold shift is the vacuum step of a blank, which is the same stack with a layer of HfO₂, less this stack's.", "check_against_measurements": "This method missed its check: for six elements, differences between mean shifts were 0.32 V off, where 0.25 was allowed and predicting no change gives 0.44. That supports a large change's direction, and not its size. The other quantities are unchecked. No measured shift was compared for Be. Measured with Y alone, in other stacks: −0.14 V for 0.1 nm of its oxide, and −0.22 V for 0.7 nm (Zheng et al., IEEE Transactions on Electron Devices, 2022).", "limits": "There is no silicon channel, gate metal or fixed charge, and the layer was put at the interface by hand. The potentials have no explicit long-range electrostatics. PET-MAD's energies favour large dipoles more than r²SCAN's do, so it probably exaggerates differences between layers. The slab's free faces can set its gap. The melt's height is fixed by an assumed volume for each oxide, which the added thickness mostly repeats.", "note": "This is one small glass. Its step scatters from glass to glass by 0.6 to 1.2 V, depending on the layer, so only the mean of many is a prediction. A state's shares are as the DFT code divides it among the atoms, and another division would give other shares.", "zero_of_the_shifts": "The blank only adds HfO₂ to HfO₂, which should shift nothing, yet its vacuum step lies 0.26 ± 0.05 V from that of the stack with no layer, for an unknown cause. So the zero of these shifts is unsure by about that much, and those from the blank were mostly more negative than the measured ones. This layer's mean shift is negative from the blank and positive from the stack with no layer, so the calculation doesn't show which way it moves a threshold.", "threshold_shift_of_all_cells_V": {"mean": -0.148, "standard_error": 0.07, "cells": 128, "mean_from_the_stack_with_no_layer": 0.117}, "r2SCAN": {"vacuum_step_hafnia_less_silica_eV": -1.499, "slab_gap_eV": 3.769, "highest_filled_state_shares": {"O": 0.94, "Si": 0.02, "Hf": 0.02, "Be": 0.02, "Y": 0.0}, "lowest_empty_state_shares": {"O": 0.39, "Si": 0.0, "Hf": 0.61, "Be": 0.0, "Y": 0.0}, "threshold_shift_V": -0.072, "largest_force_left_eV_per_angstrom": 0.286, "dopants": {"Be": {"effective_coordination_number": 2.72, "oxygen_bond_angstrom": 1.546, "share_of_its_oxygens_on_Si": 0.5, "share_of_its_oxygens_on_Hf": 0.4}, "Y": {"effective_coordination_number": 5.19, "oxygen_bond_angstrom": 2.253, "share_of_its_oxygens_on_Si": 0.44, "share_of_its_oxygens_on_Hf": 0.56}}, "Si_O_Si_bridges": 42, "oxygens_on_one_Si": 12, "O_O_bonds": 0}, "structure_from_the_learned_potentials": {"cell_angstrom": [10.5, 10.5, 28.0], "elements": "O Si Si O O Si Si O O Si O O O O O O Si Si O O O O O Si O O O O O Si O O Si Si Si O O O O O Si O Si O O Si O Si O O O O O O Si Si Si O Si O Si O O O O O Si Si Si O O O O O O O Hf O O Hf Hf O Hf O Hf O O Hf O O O Hf O O Hf O Hf O O Hf O O O O Hf O O O Hf Hf O O O Hf O Hf O Hf O O O Hf O Hf O Hf O O O Hf O O Hf O O Hf O Hf O O O Hf O O O O O O Be Y Y O O Be O O Y Y O Be O Be", "tags": "011101101001001000001100111100000101100011010011010001100011010011011000122121121211212112122221111211222212211222212111211221121211122122112122111111111111111111", "positions_angstrom": [[3.617, 1.126, 7.138], [0.387, 0.846, 12.974], [6.937, 4.071, 10.99], [7.868, 3.044, 11.817], [2.63, 7.328, 5.311], [5.031, 6.212, 12.013], [1.348, 1.85, 10.543], [6.095, 4.151, 5.548], [5.043, 6.868, 13.459], [1.507, 3.139, 5.934], [9.418, 0.23, 5.765], [1.893, 7.995, 9.864], [2.141, 4.634, 5.695], [0.182, 6.115, 5.757], [6.106, 3.109, 9.964], [10.441, 2.784, 5.602], [6.279, 2.517, 5.738], [1.749, 6.162, 6.087], [7.219, 9.412, 6.617], [8.988, 1.961, 7.688], [3.255, 3.059, 13.193], [0.852, 2.14, 13.851], [2.459, 2.173, 5.037], [8.832, 9.543, 6.718], [5.502, 3.004, 14.566], [4.14, 8.751, 10.652], [8.576, 7.638, 10.332], [2.304, 8.479, 12.627], [9.32, 8.074, 6.321], [2.61, 7.685, 8.407], [4.846, 8.746, 6.078], [6.202, 2.205, 7.337], [6.778, 5.261, 6.539], [8.011, 1.405, 11.641], [9.443, 6.507, 6.693], [0.142, 1.402, 9.594], [5.775, 4.767, 11.982], [1.699, 2.822, 7.529], [9.465, 6.393, 8.324], [7.808, 2.2, 5.287], [2.815, 7.903, 11.202], [5.946, 7.044, 10.864], [3.26, 8.761, 5.854], [10.347, 5.546, 10.735], [5.09, 1.649, 5.022], [9.194, 1.832, 6.063], [2.713, 1.798, 9.673], [1.326, 8.679, 14.014], [9.324, 9.931, 8.216], [7.858, 5.149, 10.25], [3.969, 6.852, 8.72], [2.619, 8.9, 7.332], [6.53, 4.688, 8.038], [9.438, 1.097, 12.367], [4.025, 2.317, 14.394], [3.077, 2.262, 8.165], [6.088, 8.315, 6.984], [6.265, 6.781, 6.494], [9.137, 6.199, 9.912], [1.494, 0.769, 11.762], [3.602, 1.123, 5.507], [1.108, 3.24, 11.437], [8.343, 5.433, 6.194], [1.749, 6.509, 7.695], [8.137, 0.991, 10.065], [6.881, 0.686, 12.469], [5.746, 3.326, 8.415], [9.262, 0.916, 8.908], [5.012, 7.735, 9.69], [5.972, 8.356, 8.617], [3.092, 10.142, 5.004], [4.138, 3.494, 8.265], [6.598, 1.016, 17.069], [0.306, 7.84, 20.972], [0.355, 9.591, 22.927], [1.648, 9.47, 19.34], [1.721, 9.589, 21.452], [2.443, 9.005, 15.144], [8.371, 2.569, 15.413], [6.97, 2.582, 21.471], [0.18, 7.962, 18.86], [5.558, 0.837, 20.982], [7.96, 2.489, 17.352], [4.352, 2.268, 18.7], [9.561, 4.333, 22.563], [6.606, 9.396, 14.87], [8.413, 9.587, 22.992], [0.093, 4.522, 18.87], [10.122, 4.682, 13.328], [8.081, 4.332, 21.184], [4.704, 8.914, 16.369], [6.97, 6.083, 21.47], [3.156, 9.587, 22.987], [8.415, 6.087, 22.992], [1.72, 2.588, 21.45], [1.397, 7.786, 17.245], [5.584, 7.973, 18.831], [2.016, 0.687, 17.48], [7.907, 6.929, 12.756], [6.973, 9.584, 21.466], [9.427, 6.449, 18.582], [4.319, 9.801, 18.728], [5.6, 2.583, 22.943], [5.554, 4.332, 20.984], [1.719, 6.089, 21.452], [2.836, 7.84, 21.168], [1.402, 6.04, 19.308], [8.084, 7.834, 21.179], [9.56, 7.835, 22.562], [5.482, 4.17, 18.869], [6.428, 6.032, 19.246], [5.555, 7.828, 20.984], [8.414, 2.582, 22.996], [9.562, 0.836, 22.561], [5.6, 6.081, 22.943], [2.917, 9.225, 17.338], [0.304, 4.338, 20.971], [5.69, 0.721, 18.845], [9.601, 5.48, 15.97], [7.386, 6.113, 15.234], [0.357, 2.588, 22.928], [2.703, 2.676, 17.662], [6.826, 2.565, 19.306], [4.303, 4.336, 22.565], [5.599, 9.585, 22.933], [9.167, 6.328, 14.075], [3.652, 4.558, 18.228], [2.838, 0.837, 21.166], [9.789, 1.82, 17.643], [4.303, 7.836, 22.565], [9.689, 9.618, 18.52], [6.78, 9.572, 19.404], [2.58, 6.03, 17.3], [2.834, 4.341, 21.168], [0.356, 6.087, 22.929], [0.411, 0.643, 18.799], [0.309, 0.842, 20.97], [4.304, 0.835, 22.563], [1.24, 4.23, 17.171], [1.31, 2.672, 19.302], [8.086, 0.835, 21.176], [7.962, 5.893, 17.194], [3.157, 2.588, 22.979], [3.157, 6.09, 22.984], [3.76, 7.362, 18.255], [8.76, 4.162, 18.195], [3.205, 2.603, 15.782], [0.302, 7.482, 14.192], [6.276, 8.729, 16.185], [6.739, 1.059, 14.586], [4.519, 9.046, 14.188], [3.618, 5.872, 15.723], [6.868, 7.738, 17.267], [0.078, 4.517, 11.791], [4.426, 0.743, 14.228], [6.464, 4.334, 17.094], [10.325, 3.534, 15.282], [5.487, 5.146, 14.968], [0.418, 10.001, 13.815], [7.586, 7.386, 11.396], [3.492, 6.4, 11.436], [1.839, 2.885, 12.84]]}, "structure_after_r2SCAN": {"cell_angstrom": [10.5, 10.5, 28.0], "elements": "O Si Si O O Si Si O O Si O O O O O O Si Si O O O O O Si O O O O O Si O O Si Si Si O O O O O Si O Si O O Si O Si O O O O O O Si Si Si O Si O Si O O O O O Si Si Si O O O O O O O Hf O O Hf Hf O Hf O Hf O O Hf O O O Hf O O Hf O Hf O O Hf O O O O Hf O O O Hf Hf O O O Hf O Hf O Hf O O O Hf O Hf O Hf O O O Hf O O Hf O O Hf O Hf O O O Hf O O O O O O Be Y Y O O Be O O Y Y O Be O Be", "tags": "011101101001001000001100111100000101100011010011010001100011010011011000122121121211212112122221111211222212211222212111211221121211122122112122111111111111111111", "positions_angstrom": [[3.617, 1.126, 7.138], [0.518, 0.633, 12.959], [6.994, 3.829, 10.967], [7.787, 2.797, 11.906], [2.63, 7.328, 5.311], [4.972, 5.926, 11.849], [1.442, 1.696, 10.552], [6.095, 4.151, 5.548], [4.923, 6.419, 13.348], [1.507, 3.139, 5.934], [9.418, 0.23, 5.765], [1.903, 7.973, 9.862], [2.141, 4.634, 5.695], [0.182, 6.115, 5.757], [6.157, 2.945, 9.903], [10.441, 2.784, 5.602], [6.279, 2.517, 5.738], [1.749, 6.162, 6.087], [7.219, 9.412, 6.617], [8.988, 1.961, 7.688], [3.514, 2.654, 13.286], [1.049, 1.882, 13.87], [2.459, 2.173, 5.037], [8.832, 9.543, 6.718], [5.729, 2.263, 14.589], [4.193, 8.564, 10.754], [8.665, 7.352, 10.513], [2.299, 8.16, 12.619], [9.32, 8.074, 6.321], [2.61, 7.685, 8.407], [4.846, 8.746, 6.078], [6.202, 2.205, 7.337], [6.778, 5.261, 6.539], [8.132, 1.195, 11.672], [9.443, 6.507, 6.693], [0.212, 1.37, 9.578], [5.732, 4.482, 11.879], [1.699, 2.822, 7.529], [9.465, 6.393, 8.324], [7.808, 2.2, 5.287], [2.825, 7.708, 11.169], [5.946, 6.778, 10.771], [3.26, 8.761, 5.854], [10.455, 5.259, 10.64], [5.09, 1.649, 5.022], [9.194, 1.832, 6.063], [2.778, 1.703, 9.646], [1.273, 8.352, 13.966], [9.324, 9.931, 8.216], [7.953, 4.887, 10.243], [3.969, 6.852, 8.72], [2.619, 8.9, 7.332], [6.53, 4.688, 8.038], [9.606, 1.019, 12.332], [4.236, 1.642, 14.343], [3.077, 2.262, 8.165], [6.088, 8.315, 6.984], [6.265, 6.781, 6.494], [9.223, 5.981, 9.905], [1.584, 0.544, 11.706], [3.602, 1.123, 5.507], [1.322, 3.055, 11.508], [8.343, 5.433, 6.194], [1.749, 6.509, 7.695], [8.216, 0.96, 10.067], [7.136, 0.251, 12.419], [5.746, 3.326, 8.415], [9.313, 0.916, 8.898], [5.054, 7.655, 9.685], [5.972, 8.356, 8.617], [3.092, 10.142, 5.004], [4.138, 3.494, 8.265], [6.733, 0.127, 16.974], [0.511, 6.851, 20.907], [0.56, 8.602, 22.862], [1.837, 8.445, 19.286], [1.926, 8.6, 21.387], [2.37, 8.441, 15.147], [8.66, 1.576, 15.369], [7.175, 1.593, 21.405], [0.369, 6.911, 18.774], [5.764, -0.152, 20.917], [8.082, 1.623, 17.277], [4.548, 1.31, 18.638], [9.766, 3.344, 22.497], [6.615, 8.612, 14.763], [8.619, 8.598, 22.927], [0.291, 3.538, 18.777], [10.173, 4.351, 13.248], [8.286, 3.343, 21.118], [4.708, 8.072, 16.242], [7.175, 5.094, 21.405], [3.362, 8.598, 22.921], [8.62, 5.098, 22.927], [1.926, 1.599, 21.384], [1.607, 6.79, 17.163], [5.76, 7.029, 18.781], [2.12, -0.231, 17.462], [7.752, 6.371, 12.783], [7.178, 8.595, 21.4], [9.562, 5.383, 18.665], [4.522, 8.861, 18.644], [5.805, 1.594, 22.877], [5.759, 3.343, 20.919], [1.925, 5.1, 21.386], [3.041, 6.851, 21.103], [1.603, 5.026, 19.22], [8.289, 6.845, 21.113], [9.765, 6.846, 22.497], [5.662, 3.206, 18.821], [6.631, 5.102, 19.17], [5.76, 6.839, 20.918], [8.619, 1.593, 22.93], [9.767, -0.153, 22.496], [5.806, 5.092, 22.878], [3.01, 8.325, 17.318], [0.509, 3.349, 20.905], [5.897, -0.232, 18.768], [9.766, 5.239, 15.894], [7.48, 5.044, 15.126], [0.562, 1.6, 22.862], [2.893, 1.738, 17.605], [7.041, 1.629, 19.261], [4.508, 3.348, 22.499], [5.804, 8.596, 22.868], [9.172, 5.89, 14.017], [3.851, 3.601, 18.144], [3.043, -0.152, 21.101], [9.683, 0.897, 18.16], [4.508, 6.847, 22.499], [9.927, 8.564, 18.358], [6.981, 8.61, 19.334], [2.833, 5.078, 17.2], [3.039, 3.352, 21.103], [0.561, 5.098, 22.863], [0.542, -0.35, 18.782], [0.514, -0.147, 20.905], [4.509, -0.154, 22.497], [1.436, 3.345, 17.046], [1.538, 1.74, 19.235], [8.292, -0.154, 21.11], [8.075, 5.054, 17.093], [3.362, 1.599, 22.914], [3.362, 5.101, 22.918], [3.966, 6.425, 18.177], [9.276, 3.301, 17.438], [3.431, 1.643, 15.75], [0.151, 7.236, 13.981], [6.27, 7.88, 16.046], [6.913, 0.26, 14.536], [4.444, 8.463, 14.142], [3.842, 4.945, 15.599], [6.92, 6.862, 17.098], [0.227, 4.272, 11.751], [4.567, 0.104, 13.947], [6.782, 3.353, 17.182], [10.278, 3.12, 15.285], [5.549, 4.439, 14.432], [0.516, 9.774, 13.786], [7.596, 6.978, 11.462], [3.448, 6.164, 11.271], [2.072, 2.612, 12.906]]}, "run_times": ["melt and quench of 2 cells with the learned potential PET-MAD, 64 runs (162 atoms): 2,547 to 5,842 s each on 4 vCPUs (AMD EPYC, Intel Xeon).", "r²SCAN relaxation, 128 runs (162 atoms): 96 to 943 s each on 16 vCPUs (AMD EPYC, Intel Xeon).", "HSE06 single point, 4 runs (162 atoms): 410 to 901 s each on 16 vCPUs (AMD EPYC, Intel Xeon)."]}